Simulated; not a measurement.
{"formula": "Nb2NiPt9", "space_group": "P4/mmm", "property": "relaxed structure and formation energy", "method": {"name": "r²SCAN", "program": "our DFT code", "known_error": "On magnetic metals in our tests, it missed measured formation enthalpies by 0.08 eV per atom and volumes by 2% on average. Its competing phases and elements may have used any of our builds. Put on one zero, their energies agreed within 0.13 meV per atom in nine of ten, but about one magnetic run in fifty ended in another state."}, "notes": ["A learned potential took the relaxation's first steps, and DFT finished it. No distortion of lower symmetry was looked for, except any that an order of spins or orbitals brings, so the crystal may be unstable against one.", "The values with spin–orbit coupling rest on a further run, with no atom moved and the spins started along c. All the others leave it out. In our tests on six compounds, our DFT code and VASP differed by 0.01 eV per atom on average in the coupling's effect on the formation energy.", "The hull is built from a list of measured and predicted phases of these elements, in the same method. Most of those were relaxed by a learned potential and then loosely by DFT, which in a few left the potential's cell as it was.", "In our tests the cohesive energies of 22 transition metals missed by 0.4 eV per atom on average, and a compound carries its elements' errors in proportion.", "The states at the Fermi level are averaged over about 0.1 eV.", "A label such as Pt1 counts that element's sites, in the structure's order.", "The formation energy is relative to bcc Nb, ferromagnetic fcc Ni and fcc Pt.", "Our list of phases has no other structure of this formula, so none was compared.", "r²SCAN can give a metal moments that are too large, or that the real one lacks, and can choose the wrong order."], "structure": {"cell": {"a": 3.948, "c": 11.748}, "sites": [["Nb", "2g", 0, 0, 0.3228], ["Ni", "1a", 0, 0, 0], ["Pt", "1c", 0.5, 0.5, 0], ["Pt", "2e", 0, 0.5, 0.5], ["Pt", "2h", 0.5, 0.5, 0.3342], ["Pt", "4i", 0, 0.5, 0.1663]], "relaxed_in": "r²SCAN", "before_relaxation": {"source": "a calculated one from the Alexandria database", "space_group": "P4/mmm", "cell": {"a": 3.98, "c": 11.834}, "sites": [["Nb", "2g", 0, 0, 0.3228], ["Ni", "1a", 0, 0, 0], ["Pt", "1c", 0.5, 0.5, 0], ["Pt", "2e", 0, 0.5, 0.5], ["Pt", "2h", 0.5, 0.5, 0.3336], ["Pt", "4i", 0, 0.5, 0.1656]]}}, "values": {"formation_energy_eV_per_atom": -0.52, "energy_above_hull_meV_per_atom": 12, "cohesive_energy_eV_per_atom": 6.24, "band_gap_eV": 0.0, "states_at_fermi_level_per_eV_per_atom": 0.49, "unenhanced_sommerfeld_coefficient_mJ_per_K2_per_mol_of_atoms": 1.15, "density_g_per_cm3": 18.14, "volume_Å3_per_atom": 15.26, "magnetic_order": "antiferromagnetic", "kind_of_order_is_decided_in_this_method": true, "net_moment_μB_per_formula_unit": 0.0, "formation_energy_with_spin_orbit_eV_per_atom": -0.501, "band_gap_with_spin_orbit_eV": 0.0, "states_at_fermi_level_with_spin_orbit_per_eV_per_atom": 0.49, "dimensions_of_bonding": 3, "is_polar": false, "nearest_neighbours_Å": {"Nb–Pt": 2.7, "Pt–Pt": 2.77, "Ni–Pt": 2.78}, "neighbours": {"Nb": "12 Pt (4 at 2.70, 4 at 2.79 and 4 at 2.87 Å) [cuboctahedron]", "Ni": "12 Pt (8 at 2.78 and 4 at 2.79 Å) [cuboctahedron]", "Pt1": "8 Pt at 2.78 Å and 4 Ni at 2.79 Å [cuboctahedron]", "Pt2": "8 Pt (4 at 2.77 and 4 at 2.79 Å) and 4 Nb at 2.87 Å [cuboctahedron]", "Pt3": "8 Pt (4 at 2.77 and 4 at 2.79 Å) and 4 Nb at 2.79 Å [cuboctahedron]", "Pt4": "2 Nb at 2.70 Å, 2 Ni at 2.78 Å and 8 Pt (2 at 2.78 and 6 at 2.79 Å) [cuboctahedron]"}, "shortest_distances_of_other_pairs_Å": {"Nb–Ni": 3.79, "Nb–Nb": 3.95, "Ni–Ni": 3.95}, "lowest_mixture_of_other_formulas": [{"formula": "NbPt3", "space_group": "Pmmn", "share_of_atoms": 0.533, "formation_energy_eV_per_atom": -0.724, "structure_is_from": "the Materials Project"}, {"formula": "NbPt8", "space_group": "I4/mmm", "share_of_atoms": 0.3, "formation_energy_eV_per_atom": -0.415, "structure_is_by_analogy": true}, {"formula": "NiPt", "space_group": "P4/mmm", "share_of_atoms": 0.167, "formation_energy_eV_per_atom": -0.132, "structure_is_from": "the Materials Project"}], "energy_above_that_mixture_meV_per_atom": 12}, "run_times": {"relaxation_and_ground_state": ["The learned potential PET-OMat, first guess at the structure, which DFT may not use (12 atoms): 8 s on 4 vCPUs (AMD EPYC).", "Our DFT code, r²SCAN single point, 3 runs (12 atoms): from 10 s (50 k-points, spin-polarised) to 27 s (256 k-points, spin-polarised, light settings) on 4 vCPUs (AMD EPYC), summing to 48 s.", "Our DFT code, r²SCAN single point, 8 runs (spin-polarised): from 17 s (24 atoms, 128 k-points, light settings) to 60 s (24 atoms, 270 k-points) on 16 vCPUs (AMD EPYC), summing to 3.4 min.", "Our DFT code, r²SCAN relaxation, 2 runs (spin-polarised, 5 steps): 10 s (12 atoms, 196 k-points) and 55 s (24 atoms, 120 k-points) on 16 vCPUs (AMD EPYC).", "Our DFT code, r²SCAN single point with band energies (24 atoms, 270 k-points, bands at 126 k-points, spin-polarised): 1.8 min on 16 vCPUs (AMD EPYC).", "Our DFT code, r²SCAN single point with density of states (24 atoms, 48 k-points, 384-point k-mesh for the density of states, spin-polarised): 43 s on 16 vCPUs (AMD EPYC).", "Our DFT code, r²SCAN+SOC single point with density of states (24 atoms, 48 k-points, 384-point k-mesh for the density of states): 2.9 min on 16 vCPUs (AMD EPYC).", "Together these used 2.7 vCPU-hours."]}}